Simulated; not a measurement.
{"formula": "C11H11FO2", "space_group": "P2_1", "property": "band gap under pressure", "method": {"name": "r²SCAN+rVV10, from cells of slightly less and more volume with the shape and atoms relaxed, at 0 K", "program": "dft", "known_error": "In our tests of r²SCAN on nine mostly stiff crystals without moments, the gap's dE/d ln V was on average 1.0 eV from the measured one and its dE/dP 7 meV per GPa, though a soft crystal's error per GPa can be many times that."}, "notes": ["Its molecules, chains or layers are only weakly bound to one another, so the modulus, and any slope per GPa, is rough.", "The remaining notes are on the crystal's structure and ground state.", "In a crystal of molecules, the gap in r²SCAN+rVV10 was typically 35 to 45% narrower than by G₀W₀ in our tests."], "caution": "Some of these results are doubtful; see the notes after them.", "values": {"gap_slope_with_pressure_meV_per_GPa": -76.3, "gap_slope_with_log_volume_eV": 0.95, "least_direct_gap_slope_with_log_volume_eV": 0.46, "hydrostatic_bulk_modulus_GPa": 12.5}, "structure": {"cell": {"a": 9.22, "b": 4.636, "c": 10.818, "beta": 113.47}, "sites": [["C", "2a", 0.0892, 0, 0.2516], ["C", "2a", 0.1109, 0.1929, 0.3716], ["C", "2a", 0.1679, 0.9835, 0.0537], ["C", "2a", 0.1914, 0.095, 0.1801], ["C", "2a", 0.2443, 0.4181, 0.6613], ["C", "2a", 0.2623, 0.0742, 0.9896], ["C", "2a", 0.2852, 0.2544, 0.4479], ["C", "2a", 0.3131, 0.2956, 0.2389], ["C", "2a", 0.3276, 0.4361, 0.5718], ["C", "2a", 0.3815, 0.2756, 0.0457], ["C", "2a", 0.4068, 0.3862, 0.1718], ["H", "2a", 0.0348, 0.4956, 0.8193], ["H", "2a", 0.0467, 0.3958, 0.339], ["H", "2a", 0.0653, 0.0865, 0.4384], ["H", "2a", 0.0753, 0.8261, 0.006], ["H", "2a", 0.1212, 0.7783, 0.2865], ["H", "2a", 0.1456, 0.2701, 0.6378], ["H", "2a", 0.3069, 0.4737, 0.7668], ["H", "2a", 0.351, 0.0505, 0.477], ["H", "2a", 0.4503, 0.5063, 0.6147], ["H", "2a", 0.4538, 0.3416, -0.0073], ["H", "2a", 0.5007, 0.5402, 0.2207], ["O", "2a", 0.2177, 0.657, 0.5705], ["O", "2a", 0.3473, 0.4114, 0.3634], ["F", "2a", 0.2387, 0.9602, 0.8672]], "relaxed_in": "r²SCAN+rVV10", "starting_structure": "a measured one from the Crystallography Open Database"}, "ground_state": {"method": "r²SCAN+rVV10", "program": "dft", "energy_above_hull_meV_per_atom": 254, "band_gap_eV": 3.76, "magnetic_order": "none"}, "notes_on_the_results": {"notes": ["With 2% less and more volume (steps of 0.02 in ln V), and the shape and atoms relaxed, the pressure changes by +0.27 and −0.23 GPa, which is a bulk modulus of 12.5 GPa. Each 1% of volume changes a by 0.29%, b by 0.57% and c by 0.17%, and the angles too.", "The r²SCAN+rVV10 gap changes by −19 meV when squeezed and by +19 meV when stretched, so dE/d ln V is 0.95 eV and dE/dP is −76.3 meV per GPa.", "The least direct gap changes by −9 meV when squeezed and by +9 meV when stretched, so its dE/d ln V is 0.46 eV and its dE/dP is −37.2 meV per GPa.", "A slope of under 1 eV in the volume is within the method's error, so even its sign is unsure.", "The remaining notes are on the crystal's structure and ground state.", "Its volume ends 6% smaller than in the measured structure from which it began. The calculation leaves out thermal and zero-point expansion."]}, "run_times": {"this_property": ["r²SCAN+rVV10 relaxation in a fixed cell, 9 runs (50 atoms, 96 k-points): from 13 s (1 step) to 58 s (9 steps) on 16 vCPUs (AMD EPYC), summing to 5.3 min.", "r²SCAN+rVV10 single point with band energies, 3 runs (50 atoms, 30 k-points, bands at 37 k-points): 9 to 22 s each on 16 vCPUs, summing to 42 s.", "Together these used 97 vCPU-minutes."]}}